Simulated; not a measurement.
{"series": "WBr2*, on the clean faces of conductors", "what_changes": "the face", "about": "These values are gathered from the members' own records, and the series may have further members that aren't given here. A pair of members is compared in the methods that have both. The methods disagree on it if two put it in opposite orders, each by more than any stated margin, and it's otherwise too close to tell if one is within that margin. Signs are counted likewise. A percentage is null where the mean size is within the margin. Agreement between methods doesn't show that they're right.", "quantities": [{"quantity": "the energy of W(solid) + 2 HBr(g) → WBr2* + H2(g), in eV", "methods_and_checks": ["Plane-wave PAW DFT. rev-vdW-DF2 made the structures and vibrations, from starts that learned potentials proposed, and r²SCAN+rVV10, optB88-vdW and RPBE are single points on those structures. optB88-vdW is close kin to rev-vdW-DF2, so their agreement shows little, and RPBE has no dispersion, so it binds large fragments too weakly. A star marks what is adsorbed. Each fragment is alone in its cell on a clean face, where a film that grows is crowded and rough. Energies are electronic, with no zero-point energy unless they say so. Against 9 binding energies of H, O and small molecules on Ru, Rh and Ir, derived from measurements, the mean absolute error was 0.33 eV (29% of the mean size) in rev-vdW-DF2, 0.49 (43%) in r²SCAN+rVV10, 0.33 (29%) in optB88-vdW and 0.29 (25%) in RPBE. In rev-vdW-DF2, all of them were too strong. RPBE's error is mostly that of NH₃ and two alkanes, which it binds too weakly or not at all. In rev-vdW-DF2, 7 differences between them of over 0.2 eV (0.61 on average) were 25% off, and 100% had the right sign. So rev-vdW-DF2 missed our pass mark (0.2 eV and 25%, with differences under 50% off and 85% right in sign). Trends between faces are barely tested. No measured case had a halogen, a precursor or a large ligand, or was on Mo or a compound. In all 26 whole reactions that were checked against tabulated enthalpies (of metal halides, carbonyls and RuO₄), all four methods put the way from the gaseous precursor to the film too far uphill, by a mean 1.6 to 1.9 eV a molecule (47% to 57% of the mean size). Their spread doesn't show this error, and how it's shared among the steps is unknown."], "members": [{"member": "W(110)", "rev-vdW-DF2": -2.96, "r²SCAN+rVV10": -3.18, "optB88-vdW": -3.11, "RPBE": -2.18}, {"member": "tetragonal WSi₂(112)", "rev-vdW-DF2": -2.46, "r²SCAN+rVV10": -2.68, "optB88-vdW": -2.55, "RPBE": -1.93}], "agreement": {"margin": 0.05, "all methods but RPBE": {"on_each_member's_sign": {"agree": 2, "disagree": 0}, "on_each_pair's_order": {"agree": 1, "disagree": 0}}, "all methods": {"on_each_member's_sign": {"agree": 2, "disagree": 0}, "on_each_pair's_order": {"agree": 1, "disagree": 0}}, "r²SCAN+rVV10 against rev-vdW-DF2": {"on_each_member's_sign": {"agree": 2, "disagree": 0}, "on_each_pair's_order": {"agree": 1, "disagree": 0}, "mean_difference": -0.22, "mean_absolute_difference_as_percent_of_the_mean_size": 8.1, "mean_absolute_difference_in_changes_between_members_as_percent_of_their_mean_size": 0.0}, "optB88-vdW against rev-vdW-DF2": {"on_each_member's_sign": {"agree": 2, "disagree": 0}, "on_each_pair's_order": {"agree": 1, "disagree": 0}, "mean_difference": -0.12, "mean_absolute_difference_as_percent_of_the_mean_size": 4.4, "mean_absolute_difference_in_changes_between_members_as_percent_of_their_mean_size": 12.0}, "RPBE against rev-vdW-DF2": {"on_each_member's_sign": {"agree": 2, "disagree": 0}, "on_each_pair's_order": {"agree": 1, "disagree": 0}, "mean_difference": 0.655, "mean_absolute_difference_as_percent_of_the_mean_size": 24.2, "mean_absolute_difference_in_changes_between_members_as_percent_of_their_mean_size": 50.0}}}]}